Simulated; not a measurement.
{"material": "amorphous As₁₂Te₅₀S₃₈", "nominal_atomic_percent": {"As": 12.0, "S": 38.0, "Te": 50.0}, "how_its_cells_were_made": "A learned potential (a NEP) cooled 6 melts of about 100 atoms (starting temperature 1200 K) at 0.7 K/ps, under 0.3 GPa, and another, PET-MAD, annealed them. VASP, in r²SCAN+rVV10 without spin, then relaxed each glass's atoms and volume at 0 K. The melts were cooled under a load, which was chosen to bring six trial glasses near their measured densities. So fast a quench leaves more disorder than a real glass has, and the composition may really crystallise or unmix.", "cell": "Number 4 of 6. One cell's values scatter about the glass's.", "atoms_in_the_cell": {"As": 12, "S": 38, "Te": 50}, "structure": {"method": "A learned potential's quench, last relaxed in r²SCAN+rVV10 by our DFT code.", "cubic_cell_side_angstrom": 14.602, "positions_angstrom": {"As": [[13.61, 4.13, 12.85], [6.63, 2.06, 0.28], [13.98, 9.21, 14.29], [3.97, 6.8, 3.61], [5.26, 9.25, 12.48], [2.34, 0.49, 13.63], [9.76, 2.49, 3.88], [2.34, 3.85, 5.35], [1.39, 12.09, 0.71], [0.3, 11.62, 8.31], [4.8, 11.0, 0.86], [14.36, 14.41, 10.84]], "S": [[10.29, 3.56, 12.24], [6.55, 11.54, 14.2], [1.7, 0.53, 5.5], [11.73, 8.72, 9.03], [3.25, 2.76, 9.3], [12.96, 2.19, 13.82], [10.5, 0.12, 12.6], [13.67, 3.23, 10.77], [4.23, 12.96, 3.57], [9.96, 14.09, 3.1], [0.01, 12.9, 4.05], [3.39, 12.34, 14.27], [7.02, 1.65, 12.73], [4.87, 3.57, 0.23], [0.29, 11.16, 13.52], [11.49, 5.12, 12.69], [0.55, 3.7, 4.01], [0.68, 14.21, 0.32], [9.63, 8.26, 6.29], [2.47, 4.36, 10.39], [3.18, 1.73, 4.84], [14.56, 7.7, 12.64], [4.05, 4.55, 4.02], [0.87, 8.91, 1.33], [1.94, 14.33, 11.54], [1.7, 2.66, 13.52], [13.94, 12.23, 10.33], [8.68, 7.9, 4.57], [6.33, 4.06, 10.78], [7.55, 3.12, 3.64], [4.16, 9.05, 14.39], [2.5, 10.53, 5.87], [12.51, 1.12, 4.99], [5.01, 7.68, 5.43], [5.11, 0.48, 0.88], [10.21, 2.97, 1.69], [5.95, 6.51, 2.49], [13.04, 12.14, 2.99]], "Te": [[12.45, 4.66, 6.69], [7.0, 13.39, 6.38], [8.29, 13.09, 1.66], [12.04, 9.29, 5.87], [10.72, 11.34, 0.12], [10.71, 10.5, 10.27], [10.06, 6.94, 0.8], [6.81, 7.82, 9.31], [1.06, 9.51, 9.76], [6.0, 14.34, 3.09], [2.49, 7.83, 8.1], [7.72, 10.71, 9.53], [0.34, 0.55, 8.37], [2.35, 13.25, 8.32], [12.22, 13.19, 13.38], [4.63, 9.98, 4.66], [8.23, 8.95, 0.92], [4.89, 10.83, 8.62], [9.78, 3.44, 9.79], [9.27, 13.56, 10.91], [11.02, 12.21, 4.35], [6.73, 2.55, 5.82], [9.12, 0.6, 7.03], [0.29, 4.96, 9.59], [5.87, 13.2, 12.01], [3.96, 7.21, 11.44], [14.44, 0.82, 3.79], [5.51, 5.11, 8.77], [7.8, 4.82, 7.04], [10.22, 4.92, 5.04], [5.43, 5.91, 0.2], [1.96, 6.5, 13.25], [4.82, 2.11, 11.24], [0.82, 6.5, 1.6], [8.58, 4.57, 0.83], [10.75, 6.23, 9.22], [0.59, 9.55, 4.87], [1.62, 3.14, 1.34], [0.73, 7.02, 6.2], [5.61, 0.12, 9.51], [13.37, 3.08, 1.39], [3.89, 11.31, 11.16], [7.79, 10.06, 3.67], [10.84, 13.63, 8.57], [13.29, 6.2, 3.5], [8.32, 11.0, 6.68], [8.71, 6.82, 11.04], [12.01, 8.64, 3.23], [9.94, 9.35, 12.78], [11.7, 2.32, 8.0]]}}, "density": {"method": "The volume that VASP's r²SCAN+rVV10 gave after the learned potential's quench.", "known_error": "It was about 4% under the measured density in 32 chalcogenide glasses and films.", "g_per_cm3": 4.53}, "thermal_conductivity": {"method": "Calculated by the harmonic theory of Allen and Feldman, in r²SCAN+rVV10 without spin, by our plane-wave PAW DFT code. That relaxed the cell's atoms again at its volume, to 0.003 eV/Å, and found its force constants by perturbation theory, at 300 eV and Γ. They were interpolated to 4×4×4 wavevectors. The long-ranged forces of the Born charges are left out in this cell, and the levels there are smeared by 0.05 eV. A mode's diffusivity sums its couplings to the others by the heat flux, and we gave that sum's delta function a Gaussian's standard deviation of 0.37 meV, which is four spacings of the lower half of the modes. The modes have Bose–Einstein statistics, and the structure is frozen at every temperature. Anharmonicity, the long free paths of sound waves, any electrons' heat and a film's interfaces are left out.", "known_error": "It usually reads low, and it failed its check on changes. For about 35 chalcogenide glasses and films at room temperature, it gave a median of about 0.75 of the measured value, and 0.6 to 1.15 for eight in ten. Most bulk selenides read about 0.7, as did Ge₂Sb₂Te₅, the best-measured film, while one laboratory's films and two Te-rich glasses mostly read high. It followed the changes among bulk Ge–Ga–Se glasses, but among like tellurides it did worse than assuming none. Other temperatures are unchecked, and many such glasses soften or crystallise below 600 K.", "at_300_k_w_per_m_k": 0.136, "along_x_y_and_z_at_300_k_w_per_m_k": [0.125, 0.159, 0.126], "by_temperature_w_per_m_k": {"100 K": 0.126, "150 K": 0.132, "200 K": 0.134, "250 K": 0.136, "300 K": 0.136, "400 K": 0.137, "500 K": 0.138, "600 K": 0.138}, "notes_on_the_results": {"cautions": ["Its response to a field was very uneven, or off by over 10% by the program's estimate, so it was run again without the field."]}}, "run_times": ["r²SCAN+rVV10 relaxation, perturbation theory with a field and Allen–Feldman sums in our DFT code (100 atoms): 1,155 s on 16 vCPUs (AMD EPYC).", "r²SCAN+rVV10 relaxation, perturbation theory and Allen–Feldman sums in our DFT code (100 atoms): 828 s on 16 vCPUs (AMD EPYC)."]}